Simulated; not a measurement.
{"formula": "K3BiOs2O9", "space_group": "P-3m1", "property": "plasma frequency and Fermi velocity", "method": {"name": "r²SCAN", "program": "The DFT code and BoltzTraP2 26.3.1", "known_error": "In our tests on 28 metals, its plasma frequencies missed the measured ones by 13% in the median and were mostly too high, most of all in the magnets Fe and FeSn, at 1.7 and 2.6 times the measured."}, "notes": ["BoltzTraP2 interpolated the bands from 424 irreducible k-points. The sums over the Fermi surface are at 300 K, without spin–orbit coupling. The plasma frequency is Drude's, unscreened. All electrons are taken to have one mean free path λ, which isn't calculated. Correlations that make electrons heavier are left out.", "These are the figures of the magnetic order that is given, and can change much with that order.", "The remaining notes are on the crystal's structure and ground state.", "Without a U, r²SCAN can turn an insulating oxide or halide with moments into a metal.", "The magnetic orders were compared without spin–orbit coupling, which is strong on Os, and can change which is lowest.", "r²SCAN can give a metal moments that are too large, or that the real one lacks, and can choose the wrong order."], "structure": {"cell": {"a": 5.722, "c": 7.176}, "sites": [["K", "1a", 0, 0, 0], ["K", "2d", "1/3", "2/3", 0.3337], ["Bi", "1b", 0, 0, 0.5], ["Os", "2d", "1/3", "2/3", 0.852], ["O", "3e", 0.5, 0, 0], ["O", "6i", 0.1803, 0.8197, 0.6991]], "relaxed_in": "r²SCAN", "starting_structure": "a calculated one from the Alexandria database"}, "values": {"plasma_frequency_eV": 2.18, "rms_fermi_velocity_1e5_m_per_s": 2.65, "resistivity_times_mean_free_path_1e-16_ohm_m2": 30.3, "lowest_plasma_frequency_eV": 0.56, "highest_plasma_frequency_eV": 2.64, "resistivity_times_mean_free_path_along_best_axis_1e-16_ohm_m2": 20.7, "resistivity_times_mean_free_path_along_worst_axis_1e-16_ohm_m2": 449}, "ground_state": {"method": "r²SCAN", "program": "dft", "energy_above_hull_meV_per_atom": 57, "magnetic_order": "antiferromagnetic"}, "notes_on_the_results": {"notes": ["The plasma frequency is 2.64 eV in the ab plane and 0.56 along c, with a root mean square of 2.18. On their own k-mesh, these sums have 0.35 states per eV and atom at the Fermi level.", "The resistivity times λ is 20.7 × 10⁻¹⁶ Ω m² in the ab plane and 449 along c, with a harmonic mean of 30.3."]}, "run_times": {"this_property": ["r²SCAN single point with band energies, 7 runs (30 atoms, 243 k-points, spin-polarised): from 52 s (bands at 69 k-points) to 3.1 min (bands at 320 k-points) on 16 vCPUs, summing to 12 min.", "BoltzTraP2, band interpolation and Boltzmann transport, 4 runs (30 atoms, 12 bands): from 2 s (31 irreducible k-points) to 4 s (424 irreducible k-points) on 4 vCPUs (AMD EPYC), summing to 13 s.", "Together these used 3.3 vCPU-hours."]}}